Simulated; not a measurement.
{"formula": "BaRuSi", "space_group": "P4/nmm", "property": "relaxed structure and formation energy", "method": {"name": "r²SCAN", "program": "dft", "known_error": "On layered and molecular crystals in our tests, it missed measured formation enthalpies by 0.09 eV per atom on average, and without dispersion forces made volumes 4% too large. Its competing phases and elements may have used one too. Put on one zero, their energies agreed within 0.13 meV per atom in nine of ten, but about one magnetic run in fifty ended in another state."}, "notes": ["A learned potential took the relaxation's first steps, and DFT finished it. No distortion of lower symmetry was looked for, except any that an order of spins or orbitals brings, so the crystal may be unstable against one.", "The hull is built from a list of measured and predicted phases of these elements, in the same method. Most of those were relaxed by a learned potential and then loosely by DFT, which in a few left the potential's cell as it was.", "In our tests the cohesive energies of 22 transition metals missed by 0.4 eV per atom on average, and a compound carries its elements' errors in proportion.", "The states at the Fermi level are averaged over about 0.1 eV.", "The formation energy is relative to bcc Ba, hcp Ru and diamond Si.", "Our list of phases has no other structure of this formula, so none was compared."], "caution": "Some of these results are doubtful; see the notes after them.", "values": {"formation_energy_eV_per_atom": -0.629, "energy_above_hull_meV_per_atom": 0, "cohesive_energy_eV_per_atom": 4.96, "band_gap_eV": 0.0, "states_at_fermi_level_per_eV_per_atom": 0.49, "unenhanced_sommerfeld_coefficient_mJ_per_K2_per_mol_of_atoms": 1.16, "density_g_per_cm3": 4.95, "volume_Å3_per_atom": 29.83, "magnetic_order": "none", "dimensions_of_bonding": 2, "is_polar": false, "nearest_neighbours_Å": {"Ru–Si": 2.37, "Ba–Ru": 3.41}, "neighbours": {"Ba": "4 Ru at 3.41 Å, 5 Si (4 at 3.45 and 1 at 3.65 Å) and 4 Ba at 4.29 Å", "Ru": "4 Si at 2.37 Å, 4 Ru at 3.04 Å and 4 Ba at 3.41 Å", "Si": "4 Ru at 2.37 Å and 4 Ba at 3.45 Å [1 more Ba at 3.65 Å]"}, "shortest_distances_of_other_pairs_Å": {"Si–Si": 3.64}, "lowest_mixture_of_other_formulas": [{"formula": "BaRu2Si2", "space_group": "Fddd", "share_of_atoms": 0.778, "formation_energy_eV_per_atom": -0.72, "structure_is_by_analogy": true}, {"formula": "Ba8RuSi", "space_group": "P4/nmm", "share_of_atoms": 0.222, "formation_energy_eV_per_atom": -0.196, "structure_is_from": "our own calculations"}], "energy_above_that_mixture_meV_per_atom": -26}, "structure": {"origin_choice": 2, "cell": {"a": 4.293, "c": 9.711}, "sites": [["Ba", "2c", 0.25, 0.25, 0.273], ["Ru", "2a", 0.75, 0.25, 0], ["Si", "2c", 0.25, 0.25, 0.8968]], "relaxed_in": "r²SCAN", "before_relaxation": {"source": "a calculated one, made by putting other elements into a structure from the Materials Project or the Crystallography Open Database and relaxing it with the learned potential PET-OMat", "space_group": "P4/nmm", "origin_choice": 2, "cell": {"a": 4.354, "c": 7.749}, "sites": [["Ba", "2c", 0.25, 0.25, 0.3247], ["Ru", "2a", 0.75, 0.25, 0], ["Si", "2c", 0.25, 0.25, 0.8633]]}}, "notes_on_the_results": {"notes": ["The crystal's relaxation moved far from the starting structure.", "The strongest bonds, judged by their lengths, form layers, and the shortest contact between those is Ba–Ba at 5.35 Å.", "The relaxed crystal is itself among the listed phases, one from OQMD.", "No lower state came from starting with parallel spins."]}, "run_times": {"relaxation_and_ground_state": ["The learned potential PET-MAD, first guess at the structure, which DFT may not use (6 atoms): 15 s on 4 vCPUs (AMD EPYC).", "r²SCAN single point, 4 runs (6 atoms): from 9 s (64 k-points, spin-polarised) to 21 s (192 k-points, spin-polarised, light settings) on 4 vCPUs (AMD EPYC), summing to 48 s.", "r²SCAN relaxation, 2 runs (6 atoms, 216 k-points): 13 s (3 steps) and 19 s (8 steps) on 4 vCPUs (AMD EPYC).", "r²SCAN relaxation (6 atoms, 486 k-points, 5 steps): 7 s on 16 vCPUs (AMD EPYC).", "r²SCAN single point with band energies (6 atoms, 256 k-points, bands at 126 k-points): 19 s on 4 vCPUs (AMD EPYC).", "Together these used 9.5 vCPU-minutes."]}}